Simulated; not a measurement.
{"film": "amorphous In–Ga–Zn oxide (In:Ga:Zn = 1:3:2)", "defect": "one added H", "series": "Added H atoms in amorphous In–Ga–Zn oxide (In:Ga:Zn = 1:3:2), from site to site", "method": "Plane-wave PAW DFT in our DFT code, at the one k-point (¼, ¼, ¼) and at the film's own fixed lattice. r²SCAN found the structures, with the middle of a smooth cutoff at 330 eV in the searches and then at 540 eV. HSE06, DD-PBE0 and HISS are single points at those structures, at 510 eV. DD-PBE0 has 1/ε∞ = 0.294 of exact exchange, by the film's calculated ε∞, and HISS is a double range-separated hybrid. An even number of electrons was relaxed without spin, and then tested for a lower magnetic state in r²SCAN, but in the hybrids only at saddles with a narrow gap. \"HSE06, relaxed\" is no single point, but has each structure converged again in HSE06. At each charge DFT relaxed starting structures about the site, and for a full shell that stayed there a learned potential proposed more. The lowest form at the site was taken, which needn't be the lowest in the cell. Where hops were searched, it then settled, step by step, into any lower minimum that it reaches with its electrons kept, either over less than 0.2 eV or, if that minimum is no hop away, by a way no higher than its lowest hop. Values are for the settled form unless they say otherwise. H was searched throughout one sphere, of radius 3.5 Å about an O, so its forms lie at different places. At +1 it's a hydroxyl. At −1 it was searched as H⁻ on metal, and separately as a hydroxyl beside two electrons that metals trap within 4.2 Å of the H, and a level takes the lower of those in each method unless it says otherwise. That second search mostly began by drawing two metals together as the O between them made way. It had no learned potential, hops or settling, so how fast its form arises is unknown, and charge 0 wasn't started from it. A formation energy has the Fermi level at the conduction edge, counts O from ½O₂ and H from ½H₂ at rest, and has Kumagai and Oba's correction for a charge's images. A level (q/q′) is the Fermi level at which those charges tie. Levels are counted from the same method's conduction edge in the perfect cell, with its atoms at rest, so a negative one is in the gap and a positive one in the band. That edge is at Γ, from a 2×2×2 mesh. Electrons that spread over more than a quarter of the atoms are the band's, and give no value. Atoms' shares and charges, lengths and harmonic wavenumbers are r²SCAN's. A free energy adds the ideal gas and three modes for each atom that comes or goes, and no other change in the film's vibrations or edges. To see whether the glass itself had relaxed, each full shell's form was undone, with any missing O put back in the best of up to 25 holes. A form one hop away wasn't, and may include such a gain. It's the end of one of the lowest few hops, and others may end lower. In, Ga and Zn count as bonded to O within 2.65, 2.35 and 2.5 Å, and to H within 2.45, 2.2 and 2.25. A bond to O is broken or made if it passes that by 0.15 Å on both sides. Coordinates are in Å from the O, the vacant site, the H or the middle of two H.", "film's_making": "The film is modelled by 8 cubic, periodic and stoichiometric cells of 168 atoms, with no surface and no hydrogen of their own. A learned potential cooled each from a melt, at 10 K/ps from 1,900 to 700 K, at no pressure. r²SCAN relaxed the cells to zero pressure, though a cube keeps a shear stress of about 1 GPa, and aged them: it put a vacancy (neutral, and +2) or a proton at each O, or a hydride beside each metal atom, relaxed, undid that and relaxed again, and kept any form that was over 0.04 eV lower with no O–O or metal–metal bond. A wider search can still find lower ones. A sputtered or ALD film isn't made so, and its structure may differ.", "known_errors": "At 34 sites r²SCAN's search was repeated with twice the effort and another seed. Of their 60 forms, 49 kept their energy within 0.05 eV. Seven came out lower, by up to 0.4 eV (about 30% of r²SCAN's gap), and four higher, by up to 0.75. Forms in five compositions were relaxed again in cells eight times as large, in r²SCAN at the lower cutoff and with no new search. Some bare vacancies then gave their electrons to the band, and fell by 0.4 to 1.5 eV (30% of r²SCAN's gap or more), so the small cell can hold forms that a film wouldn't. They were all three neutral ones whose filled level lay within 0.3 eV of the conduction edge, three of 13 from there to 0.7, and seven of nine at +1 within 0.6, but none of 13 deeper forms. With electrons kept at the defect, 39 levels moved by 0.05 eV (root mean square; 4% of that gap), and 81 formation energies by 0.06, but 20 others, in which more than five atoms move over 0.5 Å, by 0.18 (15%). At the same structures, 16 r²SCAN levels differed in VASP by 0.04 eV, and 40 formation energies by 0.07 (root mean squares; 3 and 5% of the gap). From each method's conduction edge, 29 levels lay on average 0.57 eV higher in r²SCAN than in the RPA with G₀W₀'s edge, and 0.40 higher in HSE06 (19 and 14% of G₀W₀'s gap). DD-PBE0's and HISS's differed from the RPA's by 2 and 5% of it (root mean squares), though their gaps are 17% wider. Those tests were made before the hydroxyl was searched at −1. With about twice the starts its energy stayed within 0.05 eV at 17 of 24 sites, fell at six, by up to 0.3 eV (about 25% of r²SCAN's gap), and rose at one, by 0.4. A site then also starts from the whole cell's other minima, which lowered about one in eight, by a median of 0.3 eV and up to 1.2. Others may be missed by as much. In cells eight times as large, 20 forms with two electrons trapped beside one H were relaxed again too. Five of the nine whose filled level lay over r²SCAN's conduction edge or within 0.3 eV of it gave them to the band, but none of 11 deeper ones. With their electrons kept, their levels moved by 0.05 eV (root mean square; 3% of r²SCAN's gap). With the hydroxyl, 13 r²SCAN levels differed in VASP by 0.02 eV (2% of the gap), and 11 lay on average 0.57 eV over the RPA's, HSE06's 0.36 over, DD-PBE0's 0.04 under and HISS's 0.06 over (19, 12, 1 and 2% of G₀W₀'s gap). The correction for images puts its whole charge at the H, which by a model of two point charges lowers its level by about 0.02 eV.", "lab_check": "We found no measured thermodynamic level or formation energy of this defect in an amorphous film, so those and their trends with composition are unchecked. r²SCAN and HSE06 make H a shallow donor in crystalline ZnO, In₂O₃ and β-Ga₂O₃, as H or muonium is observed to be, while DD-PBE0 and HISS put its (+1/−1) level 0.3 eV under β-Ga₂O₃'s conduction edge. In dense amorphous InGaZnO₄ each method makes the lowest H⁺ stabler than the lowest H⁻ up to the conduction edge, in all eight cells, and in HSE06 no neutral atom was stable at any of 58 sites, as measured carriers and muons imply. A hydroxyl beside two trapped electrons, which was searched after that check, is stabler than the cell's lowest H⁺ at the edge in one of them in DD-PBE0 and HISS, and in none in r²SCAN or HSE06. With no bar set, H⁻'s filled level there (at the 50 or so sites where it stood out from the valence band) was on average 27% shallower in HSE06 than a measured state that grows with H but may be OH's, and 3 to 6% deeper in HISS and DD-PBE0. Five of hydrogen's harmonic wavenumbers in crystalline ZnO and In₂O₃ were 5.3% from measured ones in r²SCAN (root mean square, with the stretches' anharmonicity taken out), which just misses our bar of 5%. HSE06's gap of amorphous InGaZnO₄ is 21% under measured ones, and DD-PBE0's and HISS's are 8 to 9% over.", "cell": {"atoms": "In12 Ga36 Zn24 O96", "side_Å": 12.92, "film's_density_g/cm³": 5.48}, "site": "cell 4, site 130, an O that was chosen at random, apart from its cell's others", "cell's_gap_eV": {"r²SCAN": 1.77, "HSE06": 2.94, "DD-PBE0": 4.08, "HISS": 3.84, "HSE06, relaxed": 2.99}, "calculated_static_permittivity_in_the_correction": 11.3, "charges": [{"charge": "+1", "starting_structures": "53, of which 7 went to another place or bonding", "hydrogen_is": "a hydroxyl", "hydrogen": [{"nearest_O_Å": 0.971, "next_O_Å": 2.23, "between_those_O_Å": 3.16, "nearest_O's_metals": "Zn at 2.04 Å (4 O), In at 2.13 Å (5 O), Zn at 2.36 Å (5 O)", "Bader_charge_e": 0.58}], "from_the_chosen_site_Å": 3.6, "film's_change": {"furthest_move": "Zn by 1.11 Å", "move_over_0.5_Å": "1 Zn", "bonds_broken": "2 Zn–O", "bonds_made": "2 Zn–O"}, "atoms_within_3.5_Å_xyz": "H 0.00 0.00 0.00; O 0.42 -0.31 0.82; O -0.83 1.44 -1.49; Zn -2.21 0.84 -0.28; Zn -0.98 -1.39 1.83; In 1.58 1.28 1.62; O -2.43 -0.89 0.55; Zn 2.48 -1.18 0.08; O -1.63 1.95 1.26; O 2.13 -0.60 -1.83; O -1.03 -1.26 -2.46; Zn 1.86 1.32 -2.02; Ga -1.15 0.46 -3.02; O 2.77 1.75 -0.14; O 3.05 -0.19 1.66", "H's_wavenumbers_cm⁻¹": [3644, 931, 695], "formation_energy_eV": {"r²SCAN": -0.38, "HSE06": -0.11, "DD-PBE0": 0.36, "HISS": 0.25, "HSE06, relaxed": -0.08}, "of_which_the_images'_correction_in_r²SCAN_eV": 0.13, "to_add_for_a_free_energy_eV": {"for its H, against 0.05 bar of H₂": {"100 °C": 0.44, "250 °C": 0.56}}}, {"charge": "0", "searched_without": "any start from the hydroxyl beside trapped electrons, which with one electron may be a form too, and the lowest", "starting_structures": "2, of which 2 gave electrons to the conduction band", "no_form": "r²SCAN found none here, and the hybrids weren't tried."}, {"charge": "−1", "searched_as": "H⁻ on metal", "starting_structures": "45, of which 8 went to another place or bonding and 4 gave electrons to the conduction band", "hydrogen_is": "H on metal", "hydrogen": [{"nearest_O_Å": 2.452, "its_metals": "Zn at 1.78 Å (4 O), In at 1.91 Å (5 O)", "Bader_charge_e": -0.47}], "from_the_chosen_site_Å": 1.78, "film's_change": {"furthest_move": "O by 0.70 Å", "move_over_0.5_Å": "1 O", "bonds_made": "1 Ga–O"}, "atoms_within_3.5_Å_xyz": "H 0.00 0.00 0.00; Zn 1.19 0.96 0.91; In 0.28 0.18 -1.88; O 1.70 -0.88 1.54; O 1.48 1.78 -1.14; O -1.04 -1.46 -1.96; O -0.40 2.02 1.69; Ga 1.89 -1.91 0.00; O -1.94 1.09 -1.73; O 2.07 -1.20 -1.70; O 0.39 -2.95 0.34; In -0.02 -2.20 2.33; Ga -2.63 -0.62 -1.73; Zn -1.62 0.89 2.75; Zn -1.93 2.76 0.61", "H's_wavenumbers_cm⁻¹": [1348, 1032, 692], "highest_filled_Kohn–Sham_level_with_over_8%_on_H,_where_near_or_over_the_valence_edge_eV": {"r²SCAN": -0.95, "HSE06": -1.88, "DD-PBE0": -2.95, "HISS": -2.61, "HSE06, relaxed": -1.94}, "formation_energy_eV": {"r²SCAN": 1.32, "HSE06": 1.17, "DD-PBE0": 0.7, "HISS": 0.87, "HSE06, relaxed": 1.15}, "of_which_the_images'_correction_in_r²SCAN_eV": 0.11, "to_add_for_a_free_energy_eV": {"for its H, against 0.05 bar of H₂": {"100 °C": 0.31, "250 °C": 0.43}}}, {"charge": "−1", "searched_as": "a hydroxyl beside two trapped electrons", "starting_structures": "94, of which 36 gave electrons to the conduction band, 20 went to another place or bonding and 2 trapped their charge elsewhere in the film", "hydrogen_is": "a hydroxyl", "hydrogen": [{"nearest_O_Å": 0.969, "next_O_Å": 2.81, "between_those_O_Å": 3.78, "nearest_O's_metals": "Ga at 1.94 Å (5 O), Zn at 2.00 Å (4 O)", "Bader_charge_e": 0.58}], "trapped_electrons": {"of_the_highest_filled_level": "In with 3 O has 31% (and gains 0.87 e), Zn with 4 O has 6% (and gains 0.09 e)", "closest_of_those_metals": "In–Zn at 2.88 Å, against 3.47 in the perfect film"}, "from_the_chosen_site_Å": 2.78, "film's_change": {"furthest_move": "In by 1.69 Å", "move_over_0.5_Å": "1 In and 2 O", "bonds_broken": "2 In–O and 1 Ga–O", "bonds_made": "1 In–O"}, "atoms_within_3.5_Å_xyz": "H 0.00 0.00 0.00; O -0.96 -0.05 -0.13; Ga -1.64 -1.04 1.40; Zn -1.69 1.53 -1.12; O 2.77 -0.07 0.50; O -0.88 0.07 2.69; O -0.57 -2.56 1.11; In -1.18 -0.83 -2.69; O 1.87 -2.36 -0.75; Ga 1.15 -3.12 0.74; O 0.82 0.21 -3.33; O -0.44 2.71 -2.11", "H's_wavenumbers_cm⁻¹": [3700, 974, 470], "trapped_electrons'_Kohn–Sham_level_eV": {"r²SCAN": 0.07, "HSE06": -0.36, "DD-PBE0": -1.25, "HISS": -0.66, "HSE06, relaxed": -0.62}, "formation_energy_eV": {"r²SCAN": 1.4, "HSE06": 1.25, "DD-PBE0": 0.87, "HISS": 1.21, "HSE06, relaxed": 1.19}, "of_which_the_images'_correction_in_r²SCAN_eV": 0.08, "to_add_for_a_free_energy_eV": {"for its H, against 0.05 bar of H₂": {"100 °C": 0.43}}, "relaxed_at_+1,_in_r²SCAN_at_the_lower_cutoff": {"over_the_form_given_at_+1_eV": 1.33, "film's_furthest_atom_from_its_first_place_Å": 1.52}}], "level_(+1/−1)_from_the_conduction_edge_eV": {"r²SCAN": 0.85, "HSE06": 0.64, "DD-PBE0": 0.17, "HISS": 0.31, "HSE06, relaxed": 0.61}, "that_level_with_each_form_at_−1_eV": {"searched as H⁻ on metal": {"r²SCAN": 0.85, "HSE06": 0.64, "DD-PBE0": 0.17, "HISS": 0.31, "HSE06, relaxed": 0.61}, "searched as a hydroxyl beside two trapped electrons": {"r²SCAN": 0.89, "HSE06": 0.68, "DD-PBE0": 0.25, "HISS": 0.48, "HSE06, relaxed": 0.64}}, "stable_charge_at_the_conduction_edge,_before_any_hop": {"r²SCAN": "+1", "HSE06": "+1", "DD-PBE0": "+1", "HISS": "+1", "HSE06, relaxed": "+1"}, "those_methods_agree_on_it": true, "notes": ["At charge +1, it settled outside the places or the bonding that were searched, and the values are for where it went.", "In the second form at −1, in r²SCAN, the highest filled level lies over the conduction edge or within 0.3 eV of it, so in a larger cell the band may take its electrons."], "note_on_the_runs": "A run of rough relaxations has up to four, with the time of all and the steps of the longest.", "run_times": ["rough r²SCAN relaxations of a search, in our DFT code, 31 runs (168 to 169 atoms): 66 to 673 s each on 8 vCPUs (AMD EPYC).", "relaxations with a learned potential, and not DFT, 2 runs (169 atoms): 4 to 6 s each on one shared H100.", "r²SCAN relaxation and single point, in our DFT code, 3 runs (169 atoms): 158 to 376 s each on 8 vCPUs (AMD EPYC, Intel Xeon).", "single points in HSE06, DD-PBE0, HISS, with the search for lower states, in our DFT code, 3 runs (168 to 169 atoms): 37 to 57 s each on one H200.", "HSE06 relaxation and single point, in our DFT code, 3 runs (168 to 169 atoms): 21 to 31 s each on one H200.", "r²SCAN force constants by finite differences, in our DFT code, 3 runs (169 atoms): 210 to 454 s each on 8 vCPUs (AMD EPYC).", "the molecule H₂ in each method, in our DFT code (2 atoms): 68 s on one H200.", "rough r²SCAN relaxations of a search, in our DFT code, 26 runs (168 to 169 atoms): 139 to 2,003 s each on 4 vCPUs (AMD EPYC, Intel Xeon).", "single points in HSE06, DD-PBE0, HISS, with the search for lower states, in our DFT code (169 atoms): 68 s on one H100.", "HSE06 relaxation and single point, in our DFT code (169 atoms): 24 s on one H100.", "rough r²SCAN relaxations of a search, in our DFT code (168 atoms): 7 s on one H200.", "r²SCAN relaxation and single point, in our DFT code (168 atoms): 17 s on one H200.", "single points in r²SCAN, HSE06, DD-PBE0, HISS, with the search for lower states, in our DFT code (168 atoms): 129 s on one H200.", "single points in HSE06, with the search for lower states, in our DFT code (168 atoms): 38 s on one H200."]}